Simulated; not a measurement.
{"formula": "GdPtP", "space_group": "P-6m2", "property": "band gap", "method": {"name": "HSE06, without phonons or spin–orbit coupling", "program": "dft", "known_error": "In our tests HSE06 closed several narrow gaps, of up to 0.3 eV, and an optical one of 0.75 eV. A zero can also be false where the real crystal has a lower symmetry."}, "notes": ["The run keeps the crystal's symmetry, so it could miss a gap that needs orbitals or charges to order.", "The remaining notes are on the crystal's structure and ground state.", "r²SCAN can choose the wrong magnetic order in a metal."], "values": {"band_gap_eV": 0.0}, "structure": {"cell": {"a": 4.125, "c": 3.955}, "sites": [["Gd", "1a", 0, 0, 0], ["Pt", "1d", "1/3", "2/3", 0.5], ["P", "1f", "2/3", "1/3", 0.5]], "relaxed_in": "r²SCAN", "starting_structure": "a calculated one from the Materials Project"}, "ground_state": {"method": "r²SCAN", "program": "dft", "energy_above_hull_meV_per_atom": 0, "band_gap_eV": 0.0, "band_gap_with_spin_orbit_eV": 0.0, "magnetic_order": "ferromagnetic"}, "notes_on_the_results": {"notes": ["Neither spin has a gap at the Fermi level in HSE06."]}, "run_times": {"this_property": ["HSE06 single point with band energies, 2 runs (3 atoms, 7×7×7 k-mesh, bands at 6 k-points, spin-polarised): 90 s each on 16 vCPUs (AMD EPYC).", "PBEsol+U single point, 2 runs (3 atoms, 4×4×4 k-mesh, spin-polarised): 5 s each on 4 vCPUs (AMD EPYC).", "PBEsol+U search for the lowest filling of the orbitals (3 atoms, 4×4×4 k-mesh, spin-polarised, light settings): 3 s on 4 vCPUs (AMD EPYC).", "Together these used 49 vCPU-minutes."]}}